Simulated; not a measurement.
{"formula": "C14H16N4O3", "space_group": "P-1", "property": "band gap", "method": {"name": "HSE06, without phonons or spin–orbit coupling, but for the values that name the coupling", "program": "dft", "known_error": ""}, "notes": ["Coordinates of k are in the reciprocal axes of the conventional cell."], "values": {"band_gap_eV": 3.34, "gap_type": "indirect, but nearly direct", "valence_top_at": "zone-boundary point k = (0, 0, 0.5)", "conduction_bottom_at": "zone-boundary point k = (0, 0.5, 0)", "least_direct_gap_eV": 3.35, "least_direct_gap_at": "zone-boundary point k = (0, 0.5, 0)", "band_gap_with_spin_orbit_eV": 3.34}, "structure": {"cell": {"a": 6.795, "b": 9.956, "c": 10.382, "alpha": 104.43, "beta": 113.84, "gamma": 88.8}, "sites": [["C", "2i", 0.0024, 0.1569, 0.1861], ["C", "2i", 0.1151, 0.7292, 0.2132], ["C", "2i", 0.1602, 0.629, 0.303], ["C", "2i", 0.1597, 0.4904, 0.2394], ["C", "2i", 0.2103, 0.6758, 0.4566], ["C", "2i", 0.2116, 0.2458, 0.2373], ["C", "2i", 0.2461, 0.427, 0.4599], ["C", "2i", 0.2511, 0.5681, 0.5313], ["C", "2i", 0.3052, 0.5954, 0.6816], ["C", "2i", 0.3304, 0.3655, 0.6708], ["C", "2i", 0.358, 0.1184, 0.6726], ["C", "2i", 0.4089, 0.1519, 0.9211], ["C", "2i", 0.4286, 0.2965, 0.8999], ["C", "2i", 0.4649, 0.0568, 0.8025], ["H", "2i", 0.0337, 0.8486, 0.7219], ["H", "2i", 0.0188, 0.0512, 0.1315], ["H", "2i", 0.129, 0.8017, 0.8919], ["H", "2i", 0.1221, 0.454, 0.1238], ["H", "2i", 0.1671, 0.8627, 0.3922], ["H", "2i", 0.2456, 0.2509, 0.1446], ["H", "2i", 0.1893, 0.0765, 0.6074], ["H", "2i", 0.2432, 0.1248, 0.9029], ["H", "2i", 0.3464, 0.2052, 0.3136], ["H", "2i", 0.3157, 0.7025, 0.7435], ["H", "2i", 0.3237, 0.3685, 0.9322], ["H", "2i", 0.3602, 0.9365, 0.1639], ["H", "2i", 0.4058, 0.6542, 0.041], ["H", "2i", 0.4052, 0.9483, 0.7743], ["H", "2i", 0.4404, 0.1027, 0.5997], ["H", "2i", 0.4841, 0.8541, 0.9695], ["O", "2i", 0.0684, 0.6964, 0.0821], ["O", "2i", 0.1285, 0.8615, 0.2858], ["O", "2i", 0.2186, 0.8023, 0.5214], ["N", "2i", 0.2031, 0.3914, 0.3127], ["N", "2i", 0.2833, 0.3262, 0.5267], ["N", "2i", 0.346, 0.4993, 0.7527], ["N", "2i", 0.3675, 0.2671, 0.7419]], "relaxed_in": "r²SCAN+rVV10", "starting_structure": "a measured one from the Crystallography Open Database"}, "ground_state": {"method": "r²SCAN+rVV10", "program": "dft", "energy_above_hull_meV_per_atom": 162, "band_gap_eV": 2.52, "magnetic_order": "none"}, "notes_on_the_results": {"notes": ["Spin–orbit coupling doesn't change the gap in r²SCAN on this structure, and so is taken not to change HSE06's.", "The remaining notes are on the crystal's structure and ground state.", "Its volume ends 8% smaller than in the measured structure from which it began. The calculation leaves out thermal and zero-point expansion."]}, "run_times": {"this_property": ["HSE06 single point with band energies (74 atoms, 16 k-points, bands at 4 k-points): 42 s on 32 vCPUs (Intel Xeon).", "r²SCAN single point, 2 runs (74 atoms): 9 s (16 k-points) and 41 s (72 k-points) on 16 vCPUs.", "r²SCAN single point with band energies, 2 runs (74 atoms, 16 k-points): 12 s (bands at 16 k-points) and 20 s (bands at 78 k-points) on 16 vCPUs (AMD EPYC).", "r²SCAN+SOC single point with band energies (74 atoms, 16 k-points, with a search for the band edges over many further k-points): 27 s on 16 vCPUs (AMD EPYC).", "Together these used 51 vCPU-minutes.", "Of these, the runs added for a study of the band edges with spin–orbit coupling (methods run: r²SCAN, r²SCAN+SOC) used 29 vCPU-minutes.", "A calculation may also rest on runs that weren't added for it."]}}